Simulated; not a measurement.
{"formula": "Ti3Rh5", "space_group": "Pbam", "property": "surface energy and work function", "of": {"face": "(0 1 0)", "terminations": ["TiRh, with Rh at 1.12 Å beneath it as cut", "Rh, with Ti at 0.38 Å beneath it as cut"]}, "method": {"name": "r²SCAN on a slab", "program": "dft", "known_error": "In our r²SCAN tests, work functions were 0.2 eV too low on average and up to 0.7 (37 faces of 16 crystals), and five elements' mean surface energies within 21% of measurement; compounds' are untested."}, "notes": ["The surface stress is rough: in our test on one face of a metal, it went from 0.8 to 1.9 N/m with the mesh and the thickness.", "The cut breaks 31.8 Ti–Rh (2.52 to 2.74 Å), 18.2 Rh–Rh (2.82 to 3.00 Å) and 9.1 Ti–Ti (3.13 Å) bonds per nm², for the two new faces together.", "The slab's two sides differ, so its energy and stress are their means, and any pair of numbers is in the order of the terminations.", "The slab is bare and stoichiometric. A learned potential (PET-OMat) chose its cut and starting positions, from which r²SCAN relaxed it, with its middle held. A reconstruction may have been missed, and no other thickness was tried."], "caution": "The crystal's structure or ground state is in some doubt; see the notes after the results.", "structure": {"cell": {"a": 5.372, "b": 10.419, "c": 4.101}, "sites": [["Ti", "2a", 0, 0, 0], ["Ti", "4h", 0.1595, 0.3562, 0.5], ["Rh", "2c", 0, 0.5, 0], ["Rh", "4g", 0.1065, 0.7649, 0], ["Rh", "4h", 0.1862, 0.107, 0.5]], "relaxed_in": "r²SCAN", "starting_structure": "a measured one from the Crystallography Open Database", "slab": {"atoms": 16, "thickness_A": 10.4, "surface_cell": {"a": 4.1, "b": 5.37, "gamma": 90.0}}}, "values": {"mean_surface_energy_J_per_m2": 2.42, "work_function_eV": [3.8, 4.25], "mean_tensile_surface_stress_averaged_over_directions_N_per_m": 2.3, "outer_atoms_move_out_from_slab_middle_A": [{"Ti": -0.03, "Rh": -0.19}, {"Rh": -0.28}]}, "ground_state": {"method": "r²SCAN", "program": "dft", "energy_above_hull_meV_per_atom": 0, "magnetic_order": "none"}, "notes_on_the_results": {"notes": ["Another cut of this face gives 2.41 J/m².", "The remaining notes are on the crystal's structure and ground state.", "Learned potentials relaxed some other structures of this formula and put them higher, and DFT didn't calculate them, so one may still be lower."]}, "run_times": {"this_property": ["The learned potential PET-OMat, first guess at the structure, which DFT may not use (16 atoms): 11 s on 4 vCPUs (AMD EPYC).", "The learned potential PET-OMat, screening and relaxations of candidate slabs, 3 runs (at most 112 atoms): from 37 s (1 face) to 3.0 min (14 faces) on 16 vCPUs (AMD EPYC), summing to 4.6 min.", "r²SCAN relaxation in a fixed cell, 4 runs (cell with vacuum): from 29 s (16 atoms, 63 k-points, 5 steps) to 2.3 min (80 atoms, 16 k-points, 5 steps) on 16 vCPUs (AMD EPYC), summing to 5.1 min.", "r²SCAN single point, 8 runs: from 31 s (16 atoms, 154 k-points, cell with vacuum) to 2.5 min (80 atoms, 36 k-points, cell with vacuum) on 16 vCPUs (AMD EPYC), summing to 7.8 min.", "Together these used 4.7 vCPU-hours.", "These runs were for 4 cuts of its faces together."]}}